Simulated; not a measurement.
{"formula": "BaSnS3", "space_group": "Cmcm", "property": "spin–orbit splittings at the band edges", "method": {"name": "r²SCAN with spin–orbit coupling", "program": "dft", "known_error": "In our tests on 11 semiconductors with no atom heavier than tellurium, r²SCAN's split-off energies were typically 5% under the measured ones (in Carrier and Wei, arXiv:cond-mat/0403409), while its gaps are usually too narrow, and its spin splittings have had only one test against measurement (Sakano et al., arXiv:1205.3005)."}, "notes": ["The bands, and so the gap, were made self-consistent with spin–orbit coupling, with no atom moved.", "The crystal has an inversion, which with time reversal keeps every level twofold, so no band's spins are split."], "caution": "The crystal's structure or ground state is in some doubt; see the notes after the results.", "structure": {"cell": {"a": 3.867, "b": 12.964, "c": 9.737}, "sites": [["Ba", "4c", 0, 0.2484, 0.25], ["Sn", "4a", 0, 0, 0], ["S", "4c", 0, 0.9379, 0.25], ["S", "8f", 0, 0.368, 0.539]], "relaxed_in": "r²SCAN+rVV10", "starting_structure": "a calculated one from the Alexandria database"}, "values": {"r²SCAN_gap_without_the_coupling_eV": 0.37, "r²SCAN_gap_with_the_coupling_eV": 0.37, "valence_top_at": "Γ", "conduction_bottom_at": "Γ", "valence_spin_splitting_meV": 0, "valence_spin_splitting_coefficient_α_eV_Å": 0, "conduction_spin_splitting_meV": 0, "conduction_spin_splitting_coefficient_α_eV_Å": 0}, "ground_state": {"method": "r²SCAN+rVV10", "program": "dft", "energy_above_hull_meV_per_atom": 80, "magnetic_order": "none"}, "notes_on_the_results": {"notes": ["Without the coupling, neither edge is a threefold level that lies clear of the other bands, so no split-off energy is given.", "The remaining notes are on the crystal's structure and ground state.", "The crystal lies 80 meV per atom above another structure of this formula, one from the Materials Project in space group Pnma.", "In r²SCAN+rVV10, a gap as narrow as this crystal's is often half the real one, or less."]}, "run_times": {"this_property": ["r²SCAN single point, 2 runs (10 atoms): 12 s (48 k-points) and 21 s (160 k-points) on 4 vCPUs (Intel Xeon).", "r²SCAN single point with band energies (10 atoms, 96 k-points, bands at 99 k-points): 7 s on 16 vCPUs (Intel Xeon).", "r²SCAN single point with band energies (10 atoms, 96 k-points, bands at 4 k-points): 12 s on 4 vCPUs (Intel Xeon).", "r²SCAN+SOC single point with band energies (10 atoms, 81 k-points, with a search for the band edges over many further k-points): 10 s on 16 vCPUs (Intel Xeon).", "Together these used 7.5 vCPU-minutes."]}}